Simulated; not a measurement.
{"formula": "Rh5ZnB2", "space_group": "Immm", "property": "electric field gradients and quadrupole couplings", "method": {"name": "r²SCAN", "program": "dft", "known_error": "In our tests on 74 crystals, 83 quadrupole couplings of various elements lay typically 10% from the measured ones, and within 25% four times in five, though small ones can be far off."}, "notes": ["The gradients are for atoms at rest. Vzz is the tensor's principal value of largest size. A coupling is the size of eQVzz/h, for the isotope's tabulated quadrupole moment Q (Stone, IAEA, INDC(NDS)-0833, 2021). A site's number counts its element's sites in the structure's order."], "caution": "Some of these results are doubtful; see the notes after them.", "structure": {"cell": {"a": 2.837, "b": 5.563, "c": 12.304}, "sites": [["Rh", "2a", 0, 0, 0], ["Rh", "8l", 0, 0.2537, 0.3474], ["Zn", "2d", 0.5, 0, 0.5], ["B", "4i", 0, 0, 0.2159]], "relaxed_in": "r²SCAN", "starting_structure": "a calculated one from the Alexandria database"}, "values": {"sites": {"Rh1": {"Vzz_1e21_V_per_m2": 3.92, "asymmetry": 0.35}, "Rh2": {"Vzz_1e21_V_per_m2": 3.48, "asymmetry": 0.96}, "Zn": {"Vzz_1e21_V_per_m2": 2.72, "asymmetry": 0.25, "isotope": "67Zn", "quadrupole_coupling_size_MHz": 8.02, "highest_NQR_line_MHz": 2.38}, "B": {"Vzz_1e21_V_per_m2": -0.44, "asymmetry": 0.14, "Vzz_axis": "along b", "isotope": "11B", "quadrupole_coupling_size_MHz": 0.429, "highest_NQR_line_MHz": 0.215}}}, "ground_state": {"method": "r²SCAN", "program": "dft", "energy_above_hull_meV_per_atom": 28, "magnetic_order": "none"}, "notes_on_the_results": {"notes": ["By Löwdin's projections, B's p orbital along the axis of Vzz holds 0.86 electrons, and the two across it 0.80 each on average. These counts move charge from anions to cations, so they compare only between sites with like neighbours, and to about 0.03 electron. In our tests an imbalance of under 0.2 electron followed the gradient poorly.", "At Rh1, Rh2 and Zn, a coarser mesh of k-points may change the gradient by up to a quarter, or by 0.04 × 10²¹ V/m² where it is small.", "Where the asymmetry is near 1, Vzz's sign and axis say little."]}, "run_times": {"this_property": ["r²SCAN single point with electric field gradients, 2 runs (8 atoms): 15 s (2,160 k-points) and 20 s (4,096 k-points) on 16 vCPUs (AMD EPYC).", "r²SCAN single point (8 atoms, 960 k-points): 26 s on 4 vCPUs (AMD EPYC).", "Together these used 11 vCPU-minutes."]}}